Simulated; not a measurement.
{"formula": "KZnF3", "space_group": "Pm-3m", "property": "relaxed structure and ground state", "method": {"name": "r²SCAN", "program": "dft", "in_general": "The crystal is relaxed with density functional theory in a plane-wave PAW code, using r²SCAN, a meta-GGA functional, with spin. DFT starts from a learned potential's guess (PET-MAD or PET-OMat) where that lies near the starting structure, and from the starting structure too where the guess goes far. A few collinear magnetic orders are tried wherever a moment survives, and the relaxation keeps the starting symmetry unless such an order lowers it. All this is at 0 K, for perfectly ordered crystals, without zero-point energy, spin–orbit coupling, a Hubbard U or long-range dispersion forces."}, "structure": {"cell": {"a": 4.046}, "sites": [["K", "1a", 0, 0, 0], ["Zn", "1b", 0.5, 0.5, 0.5], ["F", "3c", 0, 0.5, 0.5]], "relaxed_in": "r²SCAN", "starting_structure": "a measured one from the Crystallography Open Database", "before_relaxation": {"space_group": "Pm-3m", "cell": {"a": 4.05}, "sites": [["K", "1a", 0, 0, 0], ["Zn", "1b", 0.5, 0.5, 0.5], ["F", "3c", 0, 0.5, 0.5]]}}, "values": {"volume_Å3_per_atom": 13.25, "density_g_per_cm3": 4.05, "formation_energy_eV_per_atom": -2.836, "cohesive_energy_eV_per_atom": 3.83, "band_gap_eV": 4.64, "least_direct_gap_eV": 6.61, "magnetic_order": "none"}, "measured": ["Measured at an unlisted temperature: a = 4.050 Å (Wyckoff, The Structure of Crystals, second edition, 1931; COD 5910077). Cells that old were often given in kX units, and so may be 0.2% too short. The relaxed volume is 0.3% smaller."], "notes_on_the_results": {"notes": ["Relaxed KZnF₃: space group Pm-3m, 5 atoms in the primitive cell, 13.25 Å³ per atom, 4.05 g/cm³", "Neighbours: K has 12 F at 2.86 Å [KF₁₂ cuboctahedron]. Zn has 6 F at 2.02 Å [ZnF₆ octahedron]. F has 2 Zn at 2.02 Å (180° apart) and 4 K at 2.86 Å. The shortest K–Zn distance is 3.50 Å.", "Formation energy: −2.836 eV per atom, from bcc K (space group Im-3m), hcp Zn (space group P6_3/mmc) and F₂ molecules.", "Magnetism: no moments survive from a start with parallel spins.", "Band gap (r²SCAN): 4.64 eV, indirect, from R to Γ. The least direct gap is 6.61 eV, at Γ."]}, "run_times": {"this_calculation": ["r²SCAN single point, 2 runs (5 atoms): 2 s (128 k-points, spin-polarised) and 2 s (9×9×9 k-mesh) on 4 vCPUs (Intel Xeon).", "r²SCAN relaxation (5 atoms, 128 k-points, 4 steps): 3 s on 4 vCPUs (Intel Xeon).", "r²SCAN single point with band energies, 2 runs (5 atoms, 128 k-points): 2 s (bands at 49 k-points) and 2 s (bands at 4 k-points) on 4 vCPUs (Intel Xeon).", "Together these used 44 vCPU-seconds."]}}